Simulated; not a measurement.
{"formula": "Ba2PtSbN", "space_group": "P4/mmm", "property": "optical response and colour of a metal", "method": {"name": "r²SCAN+rVV10", "program": "dft", "known_error": "In our tests on 21 metals, its reflectance near 633 nm missed the measured one by 4 percentage points in the median, but by 19 to 28 in copper, TiN and AuAl₂, and in an earlier test by 38 in VN."}, "notes": ["The spectrum is that of independent particles, without local fields or spin–orbit coupling. The free electrons' damping isn't calculated, but taken as 0.1 eV. The transitions between bands are smeared by 0.1 eV, and their lifetimes, which would smooth peaks and dips, are left out.", "The lowest plasmon is taken as the first energy at which ε₁ rises through zero with an ε₂ under 2, or under 5 if that zero is sharp. The strongest peak of energy loss can lie far higher. Over 8 eV ε₁ often grazes zero, so the plasmon can be many eV wide, and another zero could have counted. Its energy hasn't been tested against measurement."], "caution": "Some of these results are doubtful; see the notes after them.", "values": {"unscreened_plasma_energy_of_free_electrons_eV": 4.31, "least_unscreened_plasma_energy_over_polarisations_eV": 0.8, "polarisation_of_plasmon_and_onset": "along c", "lowest_plasmon_eV": 10.37, "interband_onset_eV": 0.84, "reflectance_percent": {"450 nm": 35, "550 nm": 46, "633 nm": 46, "650 nm": 45}, "permittivity_at_633_nm": {"ε1": 3.7, "ε2": 4.7}, "dip_in_reflectance": {"wavelength_nm": 480, "reflectance_percent": 33}, "interband_ε2": {"0.5 eV": 3.5, "0.75 eV": 3.3, "1 eV": 3.5, "1.25 eV": 4.0, "1.5 eV": 5.5, "2 eV": 4.5, "3 eV": 7.7, "5 eV": 6.3}, "colour_CIELAB": {"L*": 72, "a*": -2, "b*": 11, "C*": 12}, "sunlight_absorbed_by_an_opaque_piece_percent": 55, "daylight_through_a_10_nm_film_percent": 47, "width_of_hyperbolic_range_eV": 2.15, "absorption_of_a_small_sphere_in_water_um2_per_um3": {"400 to 700 nm": 20, "700 to 1350 nm": 3.4}, "mean_interband_ε2_from_800_to_2500_nm": 3.8}, "structure": {"cell": {"a": 6.025, "c": 3.77}, "sites": [["Ba", "2e", 0, 0.5, 0.5], ["Pt", "1a", 0, 0, 0], ["Sb", "1c", 0.5, 0.5, 0], ["N", "1b", 0, 0, 0.5]], "relaxed_in": "r²SCAN+rVV10", "starting_structure": "a calculated one from the Alexandria database"}, "ground_state": {"method": "r²SCAN+rVV10", "program": "dft", "energy_above_hull_meV_per_atom": 73, "magnetic_order": "none"}, "notes_on_the_results": {"notes": ["A reflectance is a flat surface's at normal incidence, and the colour is that of its mirror reflection in daylight. They and ε are means over polarisations. The film is free-standing, and the sunlight is AM1.5G. The sphere is far smaller than the wavelength, and a value for a range is a mean over photon energy. The dip is the lowest clear local minimum from 390 to 750 nm, and its place is only rough.", "The crystal is so anisotropic that the film is calculated from the whole tensor of ε, and not from its mean. The film's value is the daylight that passes through flat grains which are much wider than the wavelength, averaged over all their orientations, for unpolarised light that falls face on. A single crystal 10 nm thick would pass 37 to 55%, depending on its orientation. A film whose grains are far smaller than its thickness would pass 48%, by Bruggeman's effective medium. We haven't tested either model of the grains against a measured film, and grains of a size between them can give a value outside both.", "The free electrons' plasma energy is 4.31 eV (0.8 across c and 7.4 along c). The plasmon is given for light polarised along c, where the crystal conducts best. That polarisation's ε₁ first rises through zero at 2.63 eV, but with an ε₂ of 4.2 that is too damped to count as a plasmon. With such a loss a zero counts only if its width is under a fifth of its energy, and this one's width is 0.88 eV. The lowest zero that is sharp, or has little loss, is the plasmon at 10.37 eV.", "Up to 8 eV, the mean ε₂ of the transitions between bands has local peaks of 5.6 at 1.6 eV, 8.9 at 3.4 eV, 6.5 at 5.5 eV and 4.6 at 7.6 eV. For light polarised along c, the ε₂ of the transitions between bands first reaches 1 at 0.84 eV. A clear window, in which it stays under 1 just above the plasmon, is looked for only where the plasmon lies under 5 eV.", "At 633 nm, by axis, ε is 10 + 4.4i across c and −9.9 + 5.3i along c. Depending on the polarisation, it reflects 30% across c and 76% along c, a contrast of 46 points.", "Between 0.5 and 5 eV, a small sphere of it in water absorbs with its most prominent peak at 2.44 eV, where its cross-section for each volume is 36 μm² per μm³ and ε is −3.2 + 2.8i for the polarisation that absorbs most. By 5 eV that cross-section has risen further, to 50. The sphere's plasmon needs ε₁ near −3.5 and a small ε₂.", "From 0.3 eV, the lowest energy that is looked at, to 2.45 eV the crystal is hyperbolic: ε₁ is negative for one polarisation and positive for another, and in both larger in size than ε₂. The loss matters least at 1.26 eV, where ε is 9.3 + 3.3i across c and −23 + 8.2i along c. Its upper end is set by the negative ε₁, and just beyond it ε is −2.8 + 2.8i along c.", "Its free electrons move almost only along one direction. Such a metal often opens a gap by a Peierls distortion, which needs a larger cell or less symmetry than the relaxation allows."]}, "run_times": {"this_property": ["r²SCAN+rVV10 single point with independent-particle optics (5 atoms, 400 k-points, 200-point k-mesh for the optics, 83 bands, k·p interpolation between the k-points): 55 s on 4 vCPUs (Intel Xeon)."]}}